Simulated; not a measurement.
{"fragment": "HBr", "formula": "HBr", "covered_by": "Br*, 10 in the cell, or 7.4 a nm²", "face": "Mo₃Si(110)", "about": "Part of a network of reactions for the thermal atomic layer deposition of Mo3Si on itself. The slab was cut from the crystal at rev-vdW-DF2's lattice (a = 4.891 Å), and is 6.7 Å thick, with its lowest 44% of atoms held and Si outermost. In rev-vdW-DF2 it had the lowest surface energy of 15 endings of 5 low-index faces that aren't polar, each in its smallest cell, at chemical potentials midway between those of the film's equilibria with its two neighbouring solids. In rev-vdW-DF2's tests of this slab with Cl, CO and an adatom, a finer k-mesh than the energies' moved an energy of adsorption by up to 0.008 eV (0.5%), a wider cell (where the site was the same) by 0.005 eV (0.3%), and more held layers by 0.05 eV (3.1%), where the percentages are of those energies' mean size.", "method": "Plane-wave PAW DFT in our DFT code. rev-vdW-DF2 made the structures and vibrations, from starts that learned potentials proposed, and r²SCAN+rVV10, optB88-vdW and RPBE are single points on those structures. optB88-vdW is close kin to rev-vdW-DF2, so their agreement shows little. RPBE has no dispersion, so it binds large fragments too weakly, to the slab and to each other. A star marks what is adsorbed. Energies are electronic, with no zero-point energy unless they say so. PET-MAD ran with D3 dispersion. The slab is Mo48Si24, with its lowest 32 atoms held, in a cell of 1.35 nm² by 25 Å, with a dipole correction. Its k-mesh is 2×2 shifted for structures and 3×3 shifted for energies, which are extrapolated from a Gaussian smearing of 0.2 eV. Each energy had a search for lower electronic states. rev-vdW-DF2's also tested for a magnet, and the other methods have spin only where it found one. In a bond or a structure the slab's atoms are marked (s) and the layer's (l), and z is from the slab's highest atom under the layer alone. Atoms count as bonded within 1.22 times the sum of their covalent radii plus 0.1 Å, and hollows of different stacking aren't told apart. Wavenumbers are with the slab held still, so by the reduced mass the stretch of a bond to one of its atoms is too low, by up to about half where that atom is much the lighter. The layer is held still too, so the stretch of a heavy atom's bond to one of its light atoms can be several times too low. The layer's copies are spectators, and whatever the equation names is added to them. Every structure has that same count, which stay whole on the slab but are arranged anew, and its energy is taken against the layer alone, as its own search arranged it, which needn't be the lowest way. What is added can squeeze the spectators into the rest of a small cell, which can cost more than on a wide face at this coverage. Only a metal atom that is added, bare or in a complex, may bond to spectators, and not if one of its ligands is their like. Any other bond to one counts as another species, and so as another step. Whether such a layer would form, or last at a process's temperature, isn't tested here.", "the_layer_alone_in_rev-vdW-DF2": {"copies_by_their_bonds": {"Br to 1 Mo and 1 Si": 6, "Br to 1 Mo": 2, "Br to 1 Si": 2}}, "known_errors": ["Against 9 binding energies of H, O and small molecules on Ru, Rh and Ir, derived from measurements, the mean absolute error was 0.33 eV (29% of the mean size) in rev-vdW-DF2, 0.49 (43%) in r²SCAN+rVV10, 0.33 (29%) in optB88-vdW and 0.29 (25%) in RPBE. In rev-vdW-DF2, all of them were too strong. RPBE's error is mostly that of NH₃ and two alkanes, which it binds too weakly or not at all. In rev-vdW-DF2, 7 differences between them of over 0.2 eV (0.61 on average) were 25% off, and 100% had the right sign. So rev-vdW-DF2 missed our pass mark (0.2 eV and 25%, with differences under 50% off and 85% right in sign). Trends between faces are barely tested. No measured case had a halogen, a precursor or a large ligand, or was on Mo or a compound.", "That check is of clean faces. Among spectators only two values were checked, water's binding among O on Ru and CO's barrier to burning among O on Rh (with 0.44 of a layer, against the measured 0.5), and the mean absolute error was 0.18 eV (20% of the mean size) in rev-vdW-DF2, 0.33 (37%) in r²SCAN+rVV10, 0.18 (21%) in optB88-vdW and 0.27 (30%) in RPBE. These are too few for a pass.", "A lower arrangement may exist. A fragment that is no step's reactant has seldom had such a start.", "Of 161 random states and tops on covered faces, a search twice as long from another seed found one lower by over 0.1 eV for 29 (18%), by 1.12 eV at most, and only a higher one for 25. It found one for 1 of the 2 that had none.", "In 14 random cases with no spin in the narrower cells, VASP's r²SCAN+rVV10 gave the saddles' heights over their two ends within 0.008 eV of this program's on average (1.0% of their mean size), and 0.04 eV at worst."], "search": "The learned potential PET-MAD relaxed 64 starts, and then 32 changes to the lowest. Some were set aside, as it broke up (8 starts); it bonded to a spectator (5 starts); a spectator rose out of contact with the slab (3 starts). Another learned potential relaxed the lowest again. DFT relaxed 4 of the proposed structures.", "reaction": "HBr(g) → HBr*", "its_energy_eV": {"covered": {"rev-vdW-DF2": -0.25, "r²SCAN+rVV10": -0.28, "optB88-vdW": -0.3, "RPBE": 0.06, "range": "0.36 eV, 162% of their mean size (0.05 eV without RPBE)", "signs": "differ, but only by RPBE's"}, "clean": {"rev-vdW-DF2": -0.37, "r²SCAN+rVV10": -0.39, "optB88-vdW": -0.38, "RPBE": 0.09}}, "rise_from_the_clean_face_eV": {"rev-vdW-DF2": 0.11, "r²SCAN+rVV10": 0.11, "optB88-vdW": 0.08, "RPBE": -0.03, "range": "0.14 eV, of values near zero (0.03 eV without RPBE)", "signs": "too near zero to tell"}, "in_rev-vdW-DF2": {"bonded": "it lies clear of the slab", "bonded_on_the_clean_face": "Br to 1 Mo", "bonds_to_the_slab_Å": "none, and the nearest contact is 4.08 Å", "own_bonds_Å": {"Br1–H2": 1.45}, "bader_charge_e": -0.02, "bader_charges_e": {"Br1": -0.17, "H2": 0.15}, "work_function_eV": {"the_layer_alone": 5.41, "with_it": 5.58}, "wavenumbers_cm-1": "20 35 45 261 318 2286", "to_the_nearest_spectators_Å": ["H2–Br(l) 2.41", "Br1–Br(l) 3.67", "Br1–Br(l) 3.94"], "structure_Å": "Br1 0.00 0.00 4.33; H2 0.85 0.56 3.29; Br(l) 2.65 1.39 1.91; Br(l) -2.58 0.21 1.72; Br(l) 1.56 -2.50 1.71"}, "notes": ["HBr* is bound differently on the clean face (Br to 1 Mo), so the two faces' values are of unlike states."], "doubts": ["Some of these results are doubtful; see the notes after them."], "notes_on_the_results": {"doubts": ["In rev-vdW-DF2 1 of 5 starts of HBr* on the clean face didn't stay as they were. The lowest of those became Br* + H*, 0.69 eV below the given state, which may be short-lived."]}, "run_times": ["a search for a fragment's layers with the learned potential PET-MAD (92 atoms): 2,892 s on 16 vCPUs (AMD EPYC).", "anneals by molecular dynamics, and relaxations with a learned potential, and not DFT (82 atoms): 86 s on one shared H100.", "relaxations with a learned potential, and not DFT, 2 runs (82 to 84 atoms): 1 to 2 s each on one shared H100.", "rev-vdW-DF2 relaxation of a slab in our DFT code, 8 runs (82 to 84 atoms): 64 to 227 s each on 16 vCPUs (AMD EPYC, Intel Xeon).", "rev-vdW-DF2 single point on a slab in our DFT code, with a search for lower electronic states, 4 runs (82 to 84 atoms): 21 to 868 s each on 16 vCPUs (AMD EPYC, Intel Xeon).", "a search for a fragment's poses with the learned potential PET-MAD (74 atoms): 219 s on 16 vCPUs (AMD EPYC).", "a search for a fragment's poses among spectators with the learned potential PET-MAD (84 atoms): 299 s on 16 vCPUs (AMD EPYC).", "r²SCAN+rVV10 single point on a slab in our DFT code, with a search for lower electronic states, 2 runs (82 to 84 atoms): 125 to 240 s each on 16 vCPUs (AMD EPYC).", "optB88-vdW single point on a slab in our DFT code, with a search for lower electronic states, 2 runs (82 to 84 atoms): 44 to 83 s each on 16 vCPUs (AMD EPYC).", "RPBE single point on a slab in our DFT code, with a search for lower electronic states, 2 runs (82 to 84 atoms): 57 to 86 s each on 16 vCPUs (AMD EPYC, Intel Xeon).", "rev-vdW-DF2 force constants of an adsorbate by finite differences in our DFT code (84 atoms): 275 s on 16 vCPUs (AMD EPYC)."]}